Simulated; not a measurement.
{"formula": "K3As", "space_group": "P6_3/mmc", "property": "effective masses", "method": {"name": "r²SCAN+rVV10 without spin–orbit coupling or phonons, as the bare bands' conductivity masses, averaged over each edge's carriers at 300 K", "program": "The DFT code and BoltzTraP2 26.3.1", "known_error": "We have no test on bands as narrow as its holes', whose masses depend strongly on the functional, and whose real carriers often hop as small polarons, while in our tests the electrons' masses of 12 semiconductors were 8% off HSE06's."}, "notes": ["A carrier's mass is the harmonic mean over directions.", "The distance to the next band is the least at one k-point, among the states within 0.1 eV of the edge."], "caution": "The crystal's structure or ground state is in some doubt; see the notes after the results.", "values": {"electron_mass_mₑ": 0.17, "electron_masses_by_direction_mₑ": {"in the ab plane": 0.19, "along c": 0.14}, "electron_density_of_states_mass_mₑ": 0.16, "effective_density_of_conduction_states_at_300_K_per_cm3": 1.6e+18, "conduction_bottom_at": "Γ", "distance_to_the_next_conduction_band_eV": 2.34, "hole_mass_mₑ": 4.0, "hole_masses_by_direction_mₑ": {"in the ab plane": 4.5, "along c": 3.2}, "hole_density_of_states_mass_mₑ": 13, "effective_density_of_valence_states_at_300_K_per_cm3": 1.2e+21, "valence_top_at": "M", "distance_to_the_next_valence_band_eV": 0.0}, "structure": {"cell": {"a": 5.748, "c": 10.164}, "sites": [["K", "2b", 0, 0, 0.25], ["K", "4f", "1/3", "2/3", 0.5816], ["As", "2c", "1/3", "2/3", 0.25]], "relaxed_in": "r²SCAN+rVV10", "starting_structure": "a measured one from the Crystallography Open Database"}, "ground_state": {"method": "r²SCAN+rVV10", "program": "dft", "energy_above_hull_meV_per_atom": 0, "magnetic_order": "none"}, "notes_on_the_results": {"notes": ["The remaining notes are on the crystal's structure and ground state.", "At its size, the gap in r²SCAN+rVV10 is typically 20 to 40% too narrow, by our tests, and can be under half the real one."]}, "run_times": {"this_property": ["r²SCAN+rVV10 single point with band energies (8 atoms, 108 k-points, bands at 24 k-points): 9 s on 4 vCPUs (AMD EPYC).", "r²SCAN+rVV10 single point with band energies, 5 runs (8 atoms, 108 k-points): from 7 s (bands at 245 k-points) to 12 s (bands at 320 k-points) on 16 vCPUs (AMD EPYC), summing to 47 s.", "BoltzTraP2, band interpolation and Boltzmann transport (8 atoms, 6 bands, 429 irreducible k-points): 13 s on 4 vCPUs (Intel Xeon).", "Together these used 14 vCPU-minutes."]}}